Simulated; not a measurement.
{"material": "amorphous SiO₂/largely crystalline HfO₂ with an oxide layer of Ce, at 3.6×10¹⁴ cations/cm²", "family": "thinner and thicker dipole layers between amorphous silica and largely crystalline hafnia", "design": {"dopant": "Ce", "codopant": null, "share": 50, "cations": 4}, "added_cations_1e14_per_cm2": {"Ce": 3.63}, "method": "Learned potentials made this structure. NEP89 quenched the two films, and PET-MAD relaxed them, and then, with every mass set to 25 u, melted the middle of the stack at 5000 K, held it at 3200 K for 4.5 ps, cooled it to 1400 K in 9 ps and then to 100 K, and relaxed it. r²SCAN at 500 eV (PAW, Γ point, dipole correction) then relaxed it for up to 12 steps, towards 0.12 eV/Å. Atoms tagged 0 stayed where the potentials put them, and those tagged 2 moved as one body. The undoped stacks' and crystalline oxides' values were calculated beforehand in the DFT code, with the same PAW files. A threshold shift is the vacuum step of a blank, which is the same stack with a layer of HfO₂, less this stack's. The blank's layer has as many cations as this one. What HSE06 adds to the blank is taken from a blank with eight. No cell was tested for whether bonds still join the silica to the hafnia.", "check_against_measurements": "At this dose the method failed its check. With La, Al and Y, mean shifts from the blank were 0.165 V off, where predicting no shift gives 0.166, though the three came out in the measured order. From the stack with no layer, which wasn't the check's zero, they were 0.05 V off. The measured values were interpolated or scaled from other doses, and the other elements and quantities are unchecked at this one. No measured shift was compared for Ce.", "limits": "There is no silicon channel, gate metal or fixed charge, and the layer was put at the interface by hand. The potentials have no explicit long-range electrostatics. PET-MAD's energies favour large dipoles more than r²SCAN's do, so it probably exaggerates differences between layers. The slab's free faces can set its gap. The melt's height is fixed by an assumed volume for each oxide, which the added thickness mostly repeats.", "note": "This is one small glass. Its step scatters from glass to glass by 0.6 to 1.2 V, depending on the layer, so only the mean of many is a prediction. A state's shares are as the DFT code divides it among the atoms, and another division would give other shares.", "zero_of_the_shifts": "The blank only adds HfO₂ to HfO₂, which should shift nothing, yet its vacuum step lies 0.21 ± 0.05 V from that of the stack with no layer, for an unknown cause. So the zero of these shifts is unsure by about that much, and those from the blank were mostly more negative than the measured ones.", "threshold_shift_of_all_cells_V": {"mean": -0.343, "standard_error": 0.061, "cells": 125, "mean_from_the_stack_with_no_layer": -0.133}, "r2SCAN": {"vacuum_step_hafnia_less_silica_eV": -0.191, "slab_gap_eV": 0.405, "highest_filled_state_shares": {"Si": 0.0, "O": 0.95, "Hf": 0.05, "Ce": 0.0}, "lowest_empty_state_shares": {"Si": 0.0, "O": 0.03, "Hf": 0.0, "Ce": 0.96}, "threshold_shift_V": -1.629, "largest_force_left_eV_per_angstrom": 0.11, "dopants": {"Ce": {"effective_coordination_number": 5.18, "oxygen_bond_angstrom": 2.249, "share_of_its_oxygens_on_Si": 0.5, "share_of_its_oxygens_on_Hf": 0.6}}, "Si_O_Si_bridges": 43, "oxygens_on_one_Si": 10, "O_O_bonds": 0}, "structure_from_the_learned_potentials": {"cell_angstrom": [10.5, 10.5, 28.0], "elements": "Si Si Si O O O O O Si O O O O O O O O O Si O Si O O O Si O O O O O Si O Si O O Si Si O Si Si Si O O O Si O O O Si O O Si O Si Si O O O O O O O O Si O O O Si Si O Si Si Hf O O Hf Hf O Hf O O O O O O Hf O Hf O Hf Hf O O Hf Hf O O O O Hf O O Hf O O O O Hf Hf Hf O Hf O O O O O Hf O O O O O Hf O Hf Hf O Hf O O O Hf O Hf O O O O O Hf O O O O O O Ce O O O O Ce Ce Ce O", "tags": "101000110010010110110100101010110101100011110110011011010001100101011000122122212221121222221212122211121121112211112121112121221111222221211121111111111111", "positions_angstrom": [[4.872, 7.873, 11.342], [5.356, 6.507, 5.83], [5.466, 1.705, 9.16], [4.18, 5.397, 5.669], [1.628, 4.806, 5.597], [1.114, 8.47, 7.764], [4.542, 2.674, 10.042], [6.257, 4.176, 11.359], [8.049, 5.33, 6.042], [6.78, 2.412, 8.495], [1.837, 2.05, 12.811], [6.089, 2.103, 5.978], [2.906, 4.525, 7.893], [3.934, 3.675, 12.412], [0.042, 10.028, 5.965], [8.76, 2.373, 12.45], [4.884, 6.594, 12.312], [6.75, 5.894, 5.236], [2.857, 5.609, 9.094], [5.59, 9.166, 12.006], [1.043, 8.726, 6.172], [5.445, 7.852, 9.808], [2.514, 9.02, 5.612], [9.442, 9.755, 8.298], [0.441, 1.885, 9.413], [4.476, 9.098, 7.516], [3.218, 7.94, 11.135], [7.927, 3.803, 6.55], [2.342, 10.033, 12.204], [8.487, 1.21, 6.747], [0.344, 4.704, 10.367], [1.583, 1.152, 10.307], [0.017, 8.71, 8.922], [0.524, 4.563, 11.947], [3.513, 2.834, 5.956], [1.434, 0.814, 11.882], [9.099, 1.061, 11.582], [0.571, 7.324, 5.511], [4.574, 1.642, 6.329], [4.758, 7.742, 8.35], [3.131, 2.716, 13.534], [9.498, 1.562, 10.082], [5.851, 0.47, 10.114], [6.037, 1.089, 12.803], [0.358, 5.767, 5.95], [0.827, 3.424, 9.506], [0.85, 9.019, 10.269], [5.62, 6.753, 7.412], [9.351, 6.058, 8.476], [1.47, 5.831, 9.911], [9.356, 5.033, 9.741], [4.083, 9.208, 5.935], [3.887, 5.146, 10.285], [0.568, 7.58, 14.146], [9.804, 0.37, 7.169], [9.582, 7.455, 9.228], [4.896, 7.964, 5.211], [0.142, 5.61, 7.571], [4.504, 1.344, 7.934], [7.967, 10.417, 11.496], [3.613, 6.161, 14.951], [0.369, 1.413, 7.874], [4.37, 0.25, 5.511], [4.741, 3.947, 10.973], [9.456, 5.36, 5.215], [1.12, 7.654, 12.54], [3.315, 7.041, 8.516], [1.83, 8.674, 11.498], [6.355, 0.049, 11.606], [8.207, 6.273, 7.362], [3.06, 4.377, 6.27], [7.349, 2.369, 6.958], [7.944, 8.158, 15.37], [9.895, 5.282, 22.733], [6.398, 8.089, 22.788], [1.003, 7.312, 18.665], [1.148, 9.24, 22.357], [9.897, 0.032, 22.734], [8.146, 3.989, 22.362], [0.941, 1.182, 16.838], [1.147, 7.77, 20.967], [1.145, 5.246, 20.775], [2.896, 5.282, 22.729], [4.026, 1.721, 14.32], [10.006, 1.172, 19.045], [2.897, 1.406, 21.259], [6.446, 9.498, 18.718], [8.149, 9.239, 22.362], [6.394, 2.839, 22.789], [6.396, 1.403, 21.264], [1.146, 3.99, 22.357], [8.144, 2.518, 20.975], [2.401, 3.899, 14.352], [2.898, 6.656, 21.259], [7.999, 5.545, 18.427], [4.655, 10.495, 20.776], [8.585, 8.696, 17.156], [2.898, 8.092, 22.784], [4.652, 5.246, 20.777], [4.647, 3.99, 22.359], [7.114, 9.875, 14.879], [2.886, 6.745, 19.217], [1.354, 0.267, 18.497], [8.147, 7.769, 20.973], [6.014, 3.879, 15.119], [0.932, 5.989, 14.38], [8.146, 5.243, 20.779], [5.336, 0.171, 14.706], [5.822, 5.817, 15.77], [4.78, 0.02, 18.565], [4.649, 7.77, 20.971], [9.894, 1.404, 21.262], [4.233, 9.127, 14.82], [7.694, 6.262, 16.582], [9.528, 7.916, 14.225], [6.406, 6.501, 19.224], [8.146, 10.494, 20.779], [9.844, 2.337, 17.069], [6.396, 5.28, 22.736], [3.036, 9.4, 17.733], [6.058, 4.579, 17.725], [1.577, 8.501, 14.965], [1.145, 10.495, 20.775], [3.193, 8.147, 16.125], [9.9, 8.091, 22.785], [8.362, 10.017, 18.529], [4.65, 9.24, 22.36], [1.144, 2.519, 20.968], [2.14, 4.954, 16.133], [3.035, 1.142, 19.16], [0.234, 9.085, 18.577], [1.654, 6.762, 16.897], [6.398, 6.653, 21.263], [4.647, 2.52, 20.97], [9.896, 6.655, 21.261], [6.397, 0.03, 22.738], [2.898, 0.032, 22.728], [5.2, 0.778, 16.67], [2.895, 2.842, 22.783], [8.505, 3.647, 18.014], [4.553, 5.688, 18.657], [6.079, 1.602, 19.061], [9.897, 2.841, 22.786], [9.802, 6.407, 19.055], [3.414, 4.466, 17.51], [8.174, 1.018, 17.22], [4.707, 6.991, 17.087], [6.584, 2.534, 17.2], [6.444, 7.116, 14.543], [0.448, 3.956, 16.356], [8.96, 2.623, 15.242], [10.419, 0.396, 12.246], [2.908, 5.902, 12.907], [6.971, 3.383, 13.256], [10.214, 3.847, 13.991], [8.459, 4.808, 13.621]]}, "structure_after_r2SCAN": {"cell_angstrom": [10.5, 10.5, 28.0], "elements": "Si Si Si O O O O O Si O O O O O O O O O Si O Si O O O Si O O O O O Si O Si O O Si Si O Si Si Si O O O Si O O O Si O O Si O Si Si O O O O O O O O Si O O O Si Si O Si Si Hf O O Hf Hf O Hf O O O O O O Hf O Hf O Hf Hf O O Hf Hf O O O O Hf O O Hf O O O O Hf Hf Hf O Hf O O O O O Hf O O O O O Hf O Hf Hf O Hf O O O Hf O Hf O O O O O Hf O O O O O O Ce O O O O Ce Ce Ce O", "tags": "101000110010010110110100101010110101100011110110011011010001100101011000122122212221121222221212122211121121112211112121112121221111222221211121111111111111", "positions_angstrom": [[4.866, 7.959, 11.344], [5.356, 6.507, 5.83], [5.449, 1.746, 9.166], [4.18, 5.397, 5.669], [1.628, 4.806, 5.597], [1.114, 8.47, 7.764], [4.54, 2.74, 10.044], [6.204, 4.246, 11.415], [8.049, 5.33, 6.042], [6.78, 2.412, 8.495], [1.836, 2.158, 12.896], [6.089, 2.103, 5.978], [2.906, 4.525, 7.893], [3.808, 3.856, 12.385], [0.042, 10.028, 5.965], [8.726, 2.511, 12.486], [4.829, 6.682, 12.332], [6.75, 5.894, 5.236], [2.845, 5.619, 9.08], [5.581, 9.245, 12.001], [1.043, 8.726, 6.172], [5.43, 7.875, 9.813], [2.514, 9.02, 5.612], [9.442, 9.755, 8.298], [0.415, 1.929, 9.412], [4.476, 9.098, 7.516], [3.206, 8.043, 11.151], [7.927, 3.803, 6.55], [2.335, 10.16, 12.196], [8.487, 1.21, 6.747], [0.35, 4.75, 10.362], [1.562, 1.265, 10.353], [0.017, 8.71, 8.922], [0.586, 4.654, 11.941], [3.513, 2.834, 5.956], [1.418, 0.95, 11.934], [9.071, 1.196, 11.63], [0.571, 7.324, 5.511], [4.574, 1.642, 6.329], [4.758, 7.742, 8.35], [3.068, 2.959, 13.579], [9.477, 1.63, 10.106], [5.825, 0.52, 10.127], [5.91, 1.234, 12.776], [0.358, 5.767, 5.95], [0.799, 3.474, 9.478], [0.851, 9.114, 10.238], [5.62, 6.753, 7.412], [9.351, 6.058, 8.476], [1.457, 5.876, 9.876], [9.347, 5.057, 9.758], [4.083, 9.208, 5.935], [3.89, 5.214, 10.262], [0.489, 7.842, 14.101], [9.804, 0.37, 7.169], [9.592, 7.455, 9.232], [4.896, 7.964, 5.211], [0.142, 5.61, 7.571], [4.504, 1.344, 7.934], [7.928, 10.56, 11.578], [3.479, 6.446, 14.89], [0.369, 1.413, 7.874], [4.37, 0.25, 5.511], [4.702, 4.015, 10.985], [9.456, 5.36, 5.215], [1.07, 7.818, 12.503], [3.315, 7.041, 8.516], [1.827, 8.817, 11.472], [6.309, 0.157, 11.639], [8.207, 6.273, 7.362], [3.06, 4.377, 6.27], [7.349, 2.369, 6.958], [7.893, 8.53, 15.398], [9.708, 5.835, 22.712], [6.212, 8.642, 22.768], [0.826, 7.748, 18.653], [0.962, 9.793, 22.337], [9.71, 0.585, 22.714], [7.959, 4.543, 22.341], [0.713, 1.589, 16.795], [0.96, 8.324, 20.946], [0.959, 5.799, 20.754], [2.709, 5.836, 22.708], [4.082, 2.117, 14.4], [9.842, 1.694, 19.021], [2.71, 1.96, 21.238], [6.242, 9.986, 18.744], [7.962, 9.792, 22.341], [6.207, 3.393, 22.769], [6.209, 1.956, 21.243], [0.96, 4.544, 22.336], [7.958, 3.072, 20.955], [2.306, 4.153, 14.365], [2.711, 7.21, 21.238], [7.819, 6.009, 18.467], [4.468, 11.049, 20.756], [8.435, 9.138, 17.2], [2.711, 8.646, 22.764], [4.466, 5.8, 20.756], [4.46, 4.543, 22.338], [7.077, 10.259, 14.906], [2.733, 7.265, 19.186], [1.182, 0.743, 18.484], [7.961, 8.322, 20.952], [5.927, 4.331, 15.088], [0.832, 6.247, 14.36], [7.959, 5.796, 20.758], [5.279, 0.473, 14.756], [5.715, 6.255, 15.743], [4.585, 0.531, 18.565], [4.463, 8.324, 20.95], [9.708, 1.957, 21.241], [4.144, 9.464, 14.87], [7.566, 6.708, 16.588], [9.455, 8.19, 14.224], [6.21, 7.004, 19.19], [7.959, 11.047, 20.758], [9.634, 2.748, 17.114], [6.21, 5.834, 22.715], [2.87, 9.894, 17.689], [5.876, 5.062, 17.703], [1.485, 8.813, 14.87], [0.958, 11.049, 20.754], [3.018, 8.577, 16.168], [9.713, 8.645, 22.764], [8.136, 10.471, 18.548], [4.464, 9.793, 22.339], [0.958, 3.072, 20.947], [1.993, 5.328, 16.138], [2.849, 1.654, 19.121], [0.125, 9.538, 18.558], [1.478, 7.149, 16.879], [6.212, 7.207, 21.242], [4.461, 3.074, 20.949], [9.709, 7.208, 21.24], [6.211, 0.583, 22.717], [2.712, 0.586, 22.707], [5.108, 1.188, 16.671], [2.708, 3.396, 22.762], [8.333, 4.119, 18.008], [4.37, 6.162, 18.651], [5.863, 2.134, 19.043], [9.71, 3.395, 22.766], [9.597, 6.901, 19.03], [3.218, 4.887, 17.556], [7.979, 1.466, 17.237], [4.52, 7.403, 17.016], [6.393, 3.019, 17.188], [6.363, 7.554, 14.532], [0.301, 4.311, 16.308], [8.708, 3.038, 15.237], [10.401, 0.541, 12.298], [2.825, 6.074, 12.908], [6.939, 3.547, 13.332], [10.136, 4.088, 14.004], [8.42, 5.021, 13.455]]}, "run_times": ["melt and quench of 2 cells with the learned potential PET-MAD, 64 runs (156 atoms): 2,606 to 5,207 s each on 4 vCPUs (AMD EPYC, Intel Xeon).", "r²SCAN relaxation, 128 runs (156 atoms): 310 to 4,120 s each on 16 vCPUs (AMD EPYC, Intel Xeon).", "HSE06 single point, 4 runs (156 atoms): 414 to 1,351 s each on 16 vCPUs (AMD EPYC)."]}